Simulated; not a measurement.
{"formula": "Ba2Pd4ZnAs3", "space_group": "P-4m2", "property": "orbital make-up of the electronic states", "method": {"name": "r²SCAN, with Löwdin's projections of the states", "program": "our DFT code", "known_error": "In our tests on 61 crystals, our DFT code and VASP agreed within 0.05 eV on a centre and 1 point on a share nine times in ten, but another choice of orbitals often changes a share by 10 to 60% of itself, and typically moves a centre by 0.1 eV, or by 0.3 for an early metal's d and 0.7 for a metal's p."}, "notes": ["Our DFT code projects the states on free atoms' orbitals, made orthogonal by Löwdin's method, and our own script averages over energy, so counts and shares are approximate.", "A shell's centre is the mean energy of the middle 80% of its filled states, over all its element's atoms, and its marks are the means around their 10% and 90% points. Its count includes its share of the bonds, so a formally empty shell has one too.", "In our tests against measurement (in arXiv:1505.05245 and arXiv:2007.11150), r²SCAN put the d states of Zn and Cd 1.6 to 3.2 eV too high.", "Energies are from the Fermi level, and states are counted down to −12 eV, or −17 for Ba 5p, Zn 3d, As 4s and As 4p. A shell may have gaps between its marks, so its centre is a mean and needn't be a level. Weight in a distant band can pull a mark far out, and the centre too.", "Densities of states are of both spins, and are converged to about 5%, except beside narrow peaks and in dips. Those at the Fermi level are averaged over about 0.1 eV, so beside a steep edge they take in its tail.", "The rest of the states lies in shells that aren't named, such as most elements' outer s, or in no orbital, as between the atoms. Most metals' empty p shells aren't projected on, so their neighbours' counts and shares take in part of that weight.", "The empty d shell of Ba is projected on for the shares, and not for the counts.", "The d shell of Ba is wide enough to take in part of the neighbours' states, so its weight at the Fermi level can be too high.", "These states are calculated without spin–orbit coupling, which would split Ba 5p."], "structure": {"cell": {"a": 4.518, "c": 10.241}, "sites": [["Ba", "2g", 0, 0.5, 0.2495], ["Pd", "1a", 0, 0, 0], ["Pd", "1b", 0.5, 0.5, 0], ["Pd", "2g", 0, 0.5, 0.6173], ["Zn", "1c", 0.5, 0.5, 0.5], ["As", "1d", 0, 0, 0.5], ["As", "2g", 0, 0.5, 0.8752]], "relaxed_in": "r²SCAN", "starting_structure": "a calculated one from the Alexandria database"}, "values": {"filled_shells": {"Ba 5p": {"electrons_per_atom": 6.0, "centre_eV": -13.29, "lower_mark_eV": -13.6, "upper_mark_eV": -11.8}, "Pd 4d": {"electrons_per_atom": 9.4, "centre_eV": -3.16, "lower_mark_eV": -4.7, "upper_mark_eV": -1.6}, "Zn 3d": {"electrons_per_atom": 10.0, "centre_eV": -7.56, "lower_mark_eV": -7.6, "upper_mark_eV": -7.4}, "As 4s": {"electrons_per_atom": 1.7, "centre_eV": -11.15, "lower_mark_eV": -12.4, "upper_mark_eV": -6.2}, "As 4p": {"electrons_per_atom": 4.0, "centre_eV": -3.25, "lower_mark_eV": -5.3, "upper_mark_eV": -0.5}}, "states_at_the_fermi_level_per_eV_per_atom": 0.52, "mean_states_per_eV_per_atom_in_ranges_from_the_fermi_level": {"−1.5 to 0 eV": 0.56, "−0.3 to 0 eV": 0.51, "0 to 0.3 eV": 0.47, "0 to 1.5 eV": 0.39}, "shares_at_the_fermi_level_percent": {"As 4p": 38, "Pd 4d": 32, "Ba 5d": 18, "As 4s": 2, "the rest": 10}, "states_at_the_fermi_level_per_eV_per_atom_of_its_element": {"Ba 5d": 0.48, "Pd 4d": 0.42, "Zn 3d": 0.006, "As 4s": 0.031, "As 4p": 0.65}}, "ground_state": {"method": "r²SCAN", "program": "our DFT code", "energy_above_hull_meV_per_atom": 68, "magnetic_order": "none"}, "notes_on_the_results": {"notes": ["Within 1.5 eV of the Fermi level the density of states, per eV and atom and averaged over about 0.1 eV, is highest (0.83) at −0.85 eV. It stays above half of that from −1.63 to +0.28 eV, which reaches beyond those 1.5 eV. Within 1.5 eV of the Fermi level it is lowest (0.16) at the upper end of that range."]}, "run_times": {"this_property": ["Our DFT code, r²SCAN single point with density of states, 2 runs (10 atoms, 256 k-points, 1,575-point k-mesh for the density of states): 32 to 34 s each on 16 vCPUs (AMD EPYC).", "Of these, the runs added for the analysis of the shells (methods run: r²SCAN) used 9.1 vCPU-minutes.", "Of these, the runs added for the analysis of the Fermi level (methods run: r²SCAN) used 8.5 vCPU-minutes.", "A calculation may also rest on runs that weren't added for it."]}}